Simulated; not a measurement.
{"formula": "GdZrAu2Ga2", "space_group": "P-6m2", "property": "Bader charges", "method": {"name": "r²SCAN, with Bader's analysis of the density", "program": "our DFT code", "known_error": "In our tests on over 100 crystals, our DFT code's and VASP's mean charges of an element differed by 0.01 e in the median, and by about 0.3 e at most, in perchlorates, where our DFT code's match a calculation with all the electrons."}, "notes": ["A Bader charge is not an oxidation state: in a salt it's usually smaller, and in an alloy it also counts how the atoms share the space.", "Our own script averages the atoms' charges, and gives any maximum of the density on a bond between two like atoms of a non-metal or metalloid to those atoms.", "Electrons between the atoms, as in an electride, count as an atom's unless the density has a maximum there.", "The values leave out spin–orbit coupling.", "The remaining notes are on the crystal's structure and ground state.", "r²SCAN can choose the wrong magnetic order in a metal."], "structure": {"cell": {"a": 4.46, "c": 6.903}, "sites": [["Gd", "1a", 0, 0, 0], ["Zr", "1b", 0, 0, 0.5], ["Au", "2h", "1/3", "2/3", 0.2684], ["Ga", "2i", "2/3", "1/3", 0.2935]], "relaxed_in": "r²SCAN", "starting_structure": "a calculated one, made by putting other elements into a structure from the Materials Project or the Crystallography Open Database and relaxing it with the learned potential PET-OMat"}, "values": {"mean_charges_e": {"Gd": 1.63, "Zr": 1.56, "Au": -1.39, "Ga": -0.21}, "mean_basin_volumes_Å3": {"Gd": 18.1, "Zr": 14.7, "Au": 25.3, "Ga": 17.8}}, "ground_state": {"method": "r²SCAN", "program": "our DFT code", "energy_above_hull_meV_per_atom": 8, "magnetic_order": "ferromagnetic"}, "run_times": {"this_property": ["Our DFT code, r²SCAN single point with Bader charges (6 atoms, 1,008 k-points, spin-polarised): 2.6 min on 4 vCPUs (Intel Xeon)."]}}